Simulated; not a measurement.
{"formula": "CuMnP2O7", "space_group": "C2", "property": "effective masses", "method": {"name": "r²SCAN+U without spin–orbit coupling or phonons, as the bare bands' conductivity masses, averaged over each edge's carriers at 300 K", "program": "The DFT code and BoltzTraP2 26.3.1"}, "notes": ["A carrier's mass is the harmonic mean over directions.", "The distance to the next band is the least at one k-point, among the states within 0.1 eV of the edge.", "The moments are held in their order, which a real crystal may have lost at 300 K. Another order, even of nearly the same energy, can halve or double a heavy mass.", "These masses can depend strongly on the U, and with the same U two codes differed by a quarter in one of our tests. Real carriers in such a crystal may hop as small polarons, which are left out.", "The remaining notes are on the crystal's structure and ground state.", "r²SCAN binds monovalent Cu in oxides too weakly against divalent Cu and the metal, by about 0.1 eV for each Cu atom in our test against measurement. So it makes Cu₂O unstable against CuO and Cu, though the real one is stable.", "r²SCAN+U can choose the wrong magnetic order, or give one to a crystal that really has none."], "caution": "Some of these results are doubtful; see the notes after them.", "structure": {"cell": {"a": 6.745, "b": 8.393, "c": 4.53, "beta": 106.49}, "sites": [["Cu", "2a", 0, 0, 0], ["Mn", "2a", 0, 0.3825, 0], ["P", "4c", 0.209, 0.6932, 0.4079], ["O", "2b", 0, 0.6932, 0.5], ["O", "4c", 0.1217, 0.1874, 0.2835], ["O", "4c", 0.2147, 0.8474, 0.2308], ["O", "4c", 0.2144, 0.5466, 0.2183]], "relaxed_in": "r²SCAN+U (U = 1.7 eV on Mn)", "starting_structure": "a calculated one from the Open Quantum Materials Database"}, "values": {"electron_mass_mₑ": 5.8, "electron_masses_by_direction_mₑ": {"along b": 2.3, "at 11° from [101]": 16, "at 12° from [10−1]": 50}, "electron_density_of_states_mass_mₑ": 12, "effective_density_of_conduction_states_at_300_K_per_cm3": 1e+21, "distance_to_the_next_conduction_band_of_its_spin_eV": 3.81, "hole_mass_mₑ": 9.5, "hole_masses_by_direction_mₑ": {"along b": 4.9, "at 13° from [101]": 12, "at 10° from [10−1]": 33}, "hole_density_of_states_mass_mₑ": 10, "effective_density_of_valence_states_at_300_K_per_cm3": 8e+20, "distance_to_the_next_valence_band_of_its_spin_eV": 0.47}, "ground_state": {"method": "r²SCAN+U", "program": "dft", "energy_above_hull_meV_per_atom": 30, "magnetic_order": "antiferromagnetic"}, "notes_on_the_results": {"notes": ["The gap of these bands, 0.50 eV, is well under HSE06's, 2.17, but HSE06 can overstate the gaps of such compounds, so either may be the nearer.", "The real crystal may be a metal, without these band edges.", "The magnetic cell is twice as large as the crystal's primitive cell. That folds the bands, so the next band can be the same one, brought from another wavevector.", "The remaining notes are on the crystal's structure and ground state.", "The crystal lies 30 meV per atom above another structure of this formula, one built by analogy with a form of ZnMnP₂O₇, in space group P2_1/c.", "The crystal has moments on Cu, which has no U, and in our tests on such compounds the gap in r²SCAN+U was typically a third of HSE06's."], "on_the_method": {"known_error": "We have no test on magnets or on bands as narrow as its electrons' and holes', whose masses depend strongly on the functional and the U, and whose real carriers often hop as small polarons."}}, "run_times": {"this_property": ["r²SCAN+U single point with band energies, 5 runs (22 atoms, 384 k-points, spin-polarised): from 39 s (bands at 1 k-point) to 2.2 min (bands at 281 k-points) on 16 vCPUs (AMD EPYC), summing to 7.5 min.", "BoltzTraP2, band interpolation and Boltzmann transport (22 atoms, 4 bands, 315 irreducible k-points): 3 s on 4 vCPUs (AMD EPYC).", "Together these used 2.0 vCPU-hours."]}}